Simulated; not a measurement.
{"formula": "SrCuTeF", "space_group": "P4/nmm", "property": "point defect", "of": {"defect": "Tb on Sr's site"}, "method": {"name": "HSE06 supercell at one k-point, with the atoms held where r²SCAN left them after a search in PBEsol, and corrected for its size, with the 4f electrons of Tb held in the core, as many as Tb³⁺ has", "program": "VASP 6.6.1, with our DFT code for the band gap and the permittivities, and pydefect 0.10.1 for the correction", "known_error": "This sort of defect wasn't checked systematically, but donors' levels deeper than 0.1 eV were 0.3 eV from measured ones on average, and anion vacancies' 0.5 eV; any level at which the 4f shell of Tb gains or loses an electron is missing, and so is any charge that needs one."}, "notes": ["Charges from +1 to −1 were calculated, in a supercell of 48 atoms whose images lie 9.5 Å apart. There, at one mean-value k-point, away from Γ, VASP relaxed ten defect structures with PBEsol, and then, with r²SCAN, the best at each charge that the defect held. A relaxation stops, often at its first step in the second functional, once it is predicted to gain under 4 meV more in the first or 8 meV in the second, and that gain is counted. One that runs out of steps may have up to 50 meV left. The size correction (after Kumagai and Oba) uses a static permittivity of 12.1 to 13.1 by axis.", "The 4f electrons of Tb are held in the core, so any band edge, level or trapping that they would bring is left out.", "Only the nearest neighbours are listed, so longer bonds may be left out.", "The remaining notes are on the crystal's structure and ground state.", "r²SCAN puts Cu's and Ag's filled d levels too high, so such a compound's gap is typically 0.6 to 1.1 eV too narrow, and can close.", "With spin–orbit coupling a gap in r²SCAN is usually too narrow, so it needn't be nearer the real one than the gap without."], "caution": "Some of these results are doubtful; see the notes after them.", "values": {"host_band_gap_eV": 2.54, "stable_charges": [1, 0, -1], "transition_levels": [{"charges": "+1/0", "above_valence_band_eV": 1.91, "below_conduction_band_eV": 0.63}, {"charges": "0/-1", "above_valence_band_eV": 2.02, "below_conduction_band_eV": 0.52}]}, "structure": {"origin_choice": 2, "cell": {"a": 4.24, "c": 9.206}, "sites": [["Sr", "2c", 0.25, 0.25, 0.3542], ["Cu", "2a", 0.75, 0.25, 0], ["Te", "2c", 0.25, 0.25, 0.8262], ["F", "2b", 0.75, 0.25, 0.5]], "relaxed_in": "r²SCAN", "starting_structure": "a calculated one from the Materials Project"}, "ground_state": {"method": "r²SCAN", "program": "our DFT code", "energy_above_hull_meV_per_atom": 11, "magnetic_order": "none"}, "notes_on_the_results": {"notes": ["VASP then ran HSE06 on three of the defect's structures and on the perfect cell, with the atoms held. Those are the states that were stable in r²SCAN or might become so, and the hybrid hasn't tested any other charge. The valence-band top is the perfect cell's highest level, moved by r²SCAN's step from its k-point to the true top, and the gap of 2.5 eV is HSE06's by our DFT code. These values leave out spin–orbit coupling, which narrows the ground state's gap by 0.15 eV.", "As the Fermi level rises through the gap, the defect's charge goes from +1 to 0, then −1. (+1/0) lies 1.91 eV above the valence-band top and 0.63 eV below the conduction-band bottom. (0/−1) lies 2.02 eV above the valence-band top and 0.52 eV below the conduction-band bottom.", "Counting from the valence-band top, the study from r²SCAN's energies, in the same gap, has (+1/0) at 1.62 eV; (0/−1) at 1.99 eV.", "At a charge of +1, it has 4 F at 2.29 Å and 4 Te at 3.34 to 3.38 Å, where Sr had 4 F at 2.51 Å and 4 Te at 3.43 Å. At a charge of 0, with one unpaired electron and 41% of the atoms' spin on one Tb, it has 4 F at 2.29 Å and 4 Te at 3.51 to 3.59 Å, where Sr had 4 F at 2.51 Å and 4 Te at 3.43 Å, and 2 Cu atoms have moved 1.1 to 1.2 Å towards the defect's site. At a charge of −1, it has 4 F at 2.28 Å and 1 Te at 3.61 Å, where Sr had 4 F at 2.51 Å and 4 Te at 3.43 Å (of which 3 Te are now 3.74 Å away), and 2 Cu atoms have moved 1.4 Å towards the defect's site.", "The charge 0 is stable by only 0.06 eV, which is within this method's error, so it may not be stable at all. HSE06 often makes so wide a gap too narrow, by a few tenths of an eV or, in the widest, by over 2 eV, so levels may lie further from one edge or both than is given, and one just inside the true gap may be missed."]}, "run_times": {"this_property": ["Our DFT code, r²SCAN single point (8 atoms, 64 k-points): 6 s on 4 vCPUs (AMD EPYC).", "Our DFT code, HSE06 single point (8 atoms, 64 k-points): 17 s on 16 vCPUs (AMD EPYC).", "Our DFT code, r²SCAN single point with band energies (8 atoms, 128 k-points, bands at 4 k-points): 9 s on 4 vCPUs (AMD EPYC).", "Our DFT code, r²SCAN DFPT Γ-point phonons, permittivity and Born charges with their ground state (8 atoms, 100 k-points, further k-points of its own for the field's response): 28 s on 16 vCPUs (AMD EPYC).", "pydefect, finite-size charge corrections, 11 runs: 2 to 4 s each on 4 vCPUs (AMD EPYC), summing to 30 s.", "Its runs, timed or not, include those on the perfect crystal, and the semilocal search for the defect's structures."]}}